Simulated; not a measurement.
{"formula": "Ru2Rh", "space_group": "Cmcm", "property": "electric field gradients and quadrupole couplings", "method": {"name": "r²SCAN", "program": "dft", "known_error": "In our tests on 74 crystals, 83 quadrupole couplings of various elements lay typically 10% from the measured ones, and within 25% four times in five, though small ones can be far off."}, "notes": ["The gradients are for atoms at rest. Vzz is the tensor's principal value of largest size. A coupling is the size of eQVzz/h, for the isotope's tabulated quadrupole moment Q (Stone, IAEA, INDC(NDS)-0833, 2021). A site's number counts its element's sites in the structure's order."], "caution": "Some of these results are doubtful; see the notes after them.", "structure": {"cell": {"a": 2.702, "b": 14.081, "c": 4.277}, "sites": [["Ru", "4c", 0, 0.1141, 0.25], ["Ru", "4c", 0, 0.776, 0.25], ["Rh", "4c", 0, 0.4442, 0.25]], "relaxed_in": "r²SCAN", "starting_structure": "a calculated one from the Alexandria database"}, "values": {"sites": {"Ru1": {"Vzz_1e21_V_per_m2": -0.53, "asymmetry": 0.18, "Vzz_axis": "along b", "isotope": "101Ru", "quadrupole_coupling_size_MHz": 5.87, "highest_NQR_line_MHz": 1.75}, "Ru2": {"Vzz_1e21_V_per_m2": -0.51, "asymmetry": 0.42, "Vzz_axis": "along c", "isotope": "101Ru", "quadrupole_coupling_size_MHz": 5.7, "highest_NQR_line_MHz": 1.66}, "Rh": {"Vzz_1e21_V_per_m2": 0.68, "asymmetry": 0.55}}}, "ground_state": {"method": "r²SCAN", "program": "dft", "energy_above_hull_meV_per_atom": 7, "magnetic_order": "none"}, "notes_on_the_results": {"notes": ["At Ru1, a coarser mesh of k-points changes the gradient by 6%.", "At Ru2, a coarser mesh of k-points changes the gradient by 19%.", "By Löwdin's projections, Ru1's d orbitals hold 7.17 electrons, and dxy + dx²−y² − (dxz + dyz)/2 − dz² is −0.02, with z along the axis of Vzz; Ru2's d orbitals hold 7.17 electrons, and dxy + dx²−y² − (dxz + dyz)/2 − dz² is +0.03, with z along the axis of Vzz. These counts move charge from anions to cations, so they compare only between sites with like neighbours, and to about 0.03 electron. A positive imbalance makes Vzz more positive, but uneven p orbitals, which aren't counted, often outweigh it.", "At Rh, a coarser mesh of k-points may change the gradient by up to a quarter, or by 0.04 × 10²¹ V/m² where it is small.", "The remaining notes are on the crystal's structure and ground state.", "The crystal lies 7 meV per atom above another structure of this formula, one from Alexandria in space group Cmcm too but with its atoms arranged differently."]}, "run_times": {"this_property": ["r²SCAN single point with electric field gradients (6 atoms, 4,680 k-points): 17 s on 16 vCPUs (AMD EPYC).", "r²SCAN single point with electric field gradients (6 atoms, 2,250 k-points): 35 s on 4 vCPUs (AMD EPYC).", "r²SCAN single point (6 atoms, 1,080 k-points): 23 s on 4 vCPUs (AMD EPYC).", "Together these used 8.4 vCPU-minutes."]}}